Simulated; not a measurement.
{"formula": "Rb4U3SnS12", "space_group": "Im-3m", "property": "effective masses", "method": {"name": "r²SCAN+rVV10 without spin–orbit coupling or phonons, as the bare bands' conductivity masses, averaged over each edge's carriers at 300 K", "program": "The DFT code and BoltzTraP2 26.3.1"}, "notes": ["The distance to the next band is the least at one k-point, among the states within 0.1 eV of the edge.", "A density-of-states mass gives the effective density of states at 300 K, and can lie under the conductivity mass where a band isn't parabolic.", "The calculated cell is nearly 4 copies of a smaller one. That folds the bands, so the next band can be the same one, brought from another wavevector.", "In reality an actinide's 5f bands are much changed by spin–orbit coupling and by correlation, which are left out, so the figures for any edge that is made of them are only a rough guide.", "The remaining notes are on the crystal's structure and ground state.", "The ground state's two gaps alone don't show whether spin–orbit coupling has inverted the bands.", "With spin–orbit coupling a gap in r²SCAN+rVV10 is usually too narrow, unless the bands are inverted, so it needn't be nearer the real one than the gap without."], "caution": "Some of these results are doubtful; see the notes after them.", "values": {"electron_mass_mₑ": 4.1, "electron_density_of_states_mass_mₑ": 6.7, "effective_density_of_conduction_states_at_300_K_per_cm3": 4.4e+20, "distance_to_the_next_conduction_band_eV": 0.0, "hole_mass_mₑ": 47, "hole_density_of_states_mass_mₑ": 23, "effective_density_of_valence_states_at_300_K_per_cm3": 2.7e+21, "distance_to_the_next_valence_band_eV": 0.15}, "structure": {"cell": {"a": 10.31}, "sites": [["Rb", "8c", 0.25, 0.25, 0.25], ["U", "6b", 0, 0.5, 0.5], ["Sn", "2a", 0, 0, 0], ["S", "12d", 0.25, 0, 0.5], ["S", "12e", 0.2615, 0, 0]], "relaxed_in": "r²SCAN+rVV10", "starting_structure": "a calculated one from the Alexandria database"}, "ground_state": {"method": "r²SCAN+rVV10", "program": "dft", "energy_above_hull_meV_per_atom": 84, "magnetic_order": "none"}, "notes_on_the_results": {"notes": ["Three bands meet at the conduction bottom, to within 5 meV.", "The remaining notes are on the crystal's structure and ground state.", "In r²SCAN+rVV10, a gap as narrow as this crystal's is often half the real one, or less."], "on_the_method": {"known_error": "We have no test on bands as narrow as its electrons' and holes', whose masses depend strongly on the functional, and whose real carriers often hop as small polarons."}}, "run_times": {"this_property": ["r²SCAN+rVV10 single point with band energies, 5 runs (20 atoms, 4×4×4 k-mesh): from 10 s (bands at 10 k-points) to 93 s (bands at 320 k-points) on 16 vCPUs (Intel Xeon), summing to 3.9 min.", "BoltzTraP2, band interpolation and Boltzmann transport (20 atoms, 13 bands, 156 irreducible k-points): 4 s on 4 vCPUs (AMD EPYC).", "Together these used 63 vCPU-minutes."]}}